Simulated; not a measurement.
{"series": "The ions of HfCpX, in the gas", "what_changes": "the ligand X", "about": "These values are gathered from the members' own records, and the series may have further members that aren't given here. A pair of members is compared in the methods that have both. The methods disagree on it if two put it in opposite orders, each by more than any stated margin, and it's otherwise too close to tell if one is within that margin. Signs are counted likewise. A percentage is null where the mean size is within the margin. Agreement between methods doesn't show that they're right.", "quantities": [{"quantity": "the vertical ionisation energy, in eV", "methods_and_checks": ["Single points in PySCF, in a triple-zeta basis with diffuse functions (quadruple zeta for CCSD(T)), on ωB97X-D3(BJ) structures, with a shared spin–orbit shift and, unless the value is vertical, zero-point energy. A member may never have been made. The check that follows covers only the members that are marked as within it. On 24 measured vertical ionisation energies of transition metals' compounds (d⁰ and d¹⁰ halides and oxides, metallocenes and two carbonyls), ωB97M-V is off by a mean of 0.22 eV (2.3%), which passes the limit of 5% that was set beforehand, as do its trends."], "members": [{"member": "HfCp2 (X = Cp)", "note": "The singlet of HfCp2 lies too close to its triplet to be sure of its spin.", "ωB97M-V": 5.37, "PBE0-D3(BJ)": 5.5, "r²SCAN-D4": 5.61, "B2GP-PLYP-D3(BJ)": 5.45}, {"member": "HfCpH (X = H)", "note": "The methods disagree on the spin of HfCpH: the triplet is lower in r²SCAN-D4, by up to 0.05 eV. The relaxed HfCpH is taken as the singlet in every method. In ωB97M-V, HfCpH is a mixture of spins (⟨S²⟩ is 0.52, against 0.00 for a pure singlet), and no energy is corrected for that. Its own record has more doubts.", "ωB97M-V": 6.6, "PBE0-D3(BJ)": 6.57, "r²SCAN-D4": 6.69, "B2GP-PLYP-D3(BJ)": 6.48, "CCSD(T)": 6.56}, {"member": "HfCpMe (X = Me)", "note": "In ωB97M-V, HfCpMe is a mixture of spins (⟨S²⟩ is 0.41, against 0.00 for a pure singlet), and no energy is corrected for that.", "ωB97M-V": 6.44, "PBE0-D3(BJ)": 6.37, "r²SCAN-D4": 6.49, "B2GP-PLYP-D3(BJ)": 6.3, "CCSD(T)": 6.41}, {"member": "HfCpF (X = F)", "note": "The lowest state of HfCpF⁺ at the neutral's structure differs from the neutral's by more than one electron's orbital, so a spectrum's first strong band may be another's. In ωB97M-V, HfCpF is a mixture of spins (⟨S²⟩ is 0.41, against 0.00 for a pure singlet), and no energy is corrected for that.", "ωB97M-V": 6.94, "PBE0-D3(BJ)": 6.93, "r²SCAN-D4": 6.86, "B2GP-PLYP-D3(BJ)": 6.93, "CCSD(T)": 6.78}, {"member": "HfCpCl (X = Cl)", "note": "The methods disagree on the spin of HfCpCl: the triplet is lower in r²SCAN-D4, by up to 0.03 eV. The relaxed HfCpCl is taken as the singlet in every method. In ωB97M-V, HfCpCl is a mixture of spins (⟨S²⟩ is 0.45, against 0.00 for a pure singlet), and no energy is corrected for that.", "ωB97M-V": 6.79, "PBE0-D3(BJ)": 6.72, "r²SCAN-D4": 6.83, "B2GP-PLYP-D3(BJ)": 6.64, "CCSD(T)": 6.73}, {"member": "HfCpBr (X = Br)", "note": "The methods disagree on the spin of HfCpBr: the triplet is lower in r²SCAN-D4, by up to 0.04 eV. The relaxed HfCpBr is taken as the singlet in every method. In ωB97M-V, HfCpBr is a mixture of spins (⟨S²⟩ is 0.48, against 0.00 for a pure singlet), and no energy is corrected for that.", "ωB97M-V": 6.75, "PBE0-D3(BJ)": 6.68, "r²SCAN-D4": 6.79, "B2GP-PLYP-D3(BJ)": 6.59, "CCSD(T)": 6.69}, {"member": "HfCp(NH2) (X = NH2, amido)", "note": "In ωB97M-V, HfCp(NH2) is a mixture of spins (⟨S²⟩ is 0.29, against 0.00 for a pure singlet), and no energy is corrected for that.", "ωB97M-V": 6.29, "PBE0-D3(BJ)": 6.19, "r²SCAN-D4": 6.27, "B2GP-PLYP-D3(BJ)": 6.15, "CCSD(T)": 6.26}, {"member": "HfCp(NMe2) (X = NMe2, dimethylamido)", "note": "In ωB97M-V, HfCp(NMe2) is a mixture of spins (⟨S²⟩ is 0.33, against 0.00 for a pure singlet), and no energy is corrected for that.", "ωB97M-V": 6.13, "PBE0-D3(BJ)": 6.03, "r²SCAN-D4": 6.13, "B2GP-PLYP-D3(BJ)": 5.96, "CCSD(T)": 6.08}, {"member": "HfCp(OH) (X = OH, hydroxo)", "note": "In ωB97M-V, HfCp(OH) is a mixture of spins (⟨S²⟩ is 0.31, against 0.00 for a pure singlet), and no energy is corrected for that.", "ωB97M-V": 6.39, "PBE0-D3(BJ)": 6.3, "r²SCAN-D4": 6.42, "B2GP-PLYP-D3(BJ)": 6.22, "CCSD(T)": 6.33}, {"member": "HfCp(OMe) (X = OMe, methoxo)", "note": "In ωB97M-V, HfCp(OMe) is a mixture of spins (⟨S²⟩ is 0.26, against 0.00 for a pure singlet), and no energy is corrected for that.", "ωB97M-V": 6.29, "PBE0-D3(BJ)": 6.18, "r²SCAN-D4": 6.37, "B2GP-PLYP-D3(BJ)": 6.1, "CCSD(T)": 6.23}], "agreement": {"margin": 0.05, "all methods": {"on_each_member's_sign": {"agree": 10, "disagree": 0}, "on_each_pair's_order": {"agree": 40, "disagree": 0, "too_close_to_tell": 5}}, "PBE0-D3(BJ) against ωB97M-V": {"on_each_member's_sign": {"agree": 10, "disagree": 0}, "on_each_pair's_order": {"agree": 42, "disagree": 0, "too_close_to_tell": 3}, "mean_difference": -0.052, "mean_absolute_difference_as_percent_of_the_mean_size": 1.2, "mean_absolute_difference_in_changes_between_members_as_percent_of_their_mean_size": 14.5}, "r²SCAN-D4 against ωB97M-V": {"on_each_member's_sign": {"agree": 10, "disagree": 0}, "on_each_pair's_order": {"agree": 40, "disagree": 0, "too_close_to_tell": 5}, "mean_difference": 0.047, "mean_absolute_difference_as_percent_of_the_mean_size": 1.0, "mean_absolute_difference_in_changes_between_members_as_percent_of_their_mean_size": 18.7}, "B2GP-PLYP-D3(BJ) against ωB97M-V": {"on_each_member's_sign": {"agree": 10, "disagree": 0}, "on_each_pair's_order": {"agree": 42, "disagree": 0, "too_close_to_tell": 3}, "mean_difference": -0.117, "mean_absolute_difference_as_percent_of_the_mean_size": 2.1, "mean_absolute_difference_in_changes_between_members_as_percent_of_their_mean_size": 17.6}, "CCSD(T) against ωB97M-V": {"on_each_member's_sign": {"agree": 9, "disagree": 0}, "on_each_pair's_order": {"agree": 32, "disagree": 0, "too_close_to_tell": 4}, "mean_difference": -0.0611, "mean_absolute_difference_as_percent_of_the_mean_size": 0.9, "mean_absolute_difference_in_changes_between_members_as_percent_of_their_mean_size": 11.2}}}, {"quantity": "the adiabatic ionisation energy, in eV", "methods_and_checks": ["Single points in PySCF, in a triple-zeta basis with diffuse functions (quadruple zeta for CCSD(T)), on ωB97X-D3(BJ) structures, with a shared spin–orbit shift and, unless the value is vertical, zero-point energy. A member may never have been made. Each ion has the lowest form that any start reached. Other isomers weren't searched for, and may lie lower. The check that follows covers only the members that are marked as within it. On 23 measured adiabatic ionisation energies of transition metals' compounds (small oxides, carbonyls, Cp compounds and three monofluorides), ωB97M-V is off by a mean of 0.22 eV (2.9%), which passes the limit of 5% that was set beforehand, as do its trends."], "members": [{"member": "HfCp2 (X = Cp)", "note": "The singlet of HfCp2 lies too close to its triplet to be sure of its spin.", "ωB97M-V": 5.23, "PBE0-D3(BJ)": 5.31, "r²SCAN-D4": 5.39, "B2GP-PLYP-D3(BJ)": 5.29}, {"member": "HfCpH (X = H)", "note": "The methods disagree on the spin of HfCpH: the triplet is lower in r²SCAN-D4, by up to 0.05 eV. The relaxed HfCpH is taken as the singlet in every method. In ωB97M-V, HfCpH is a mixture of spins (⟨S²⟩ is 0.52, against 0.00 for a pure singlet), and no energy is corrected for that. Its own record has more doubts.", "ωB97M-V": 6.23, "PBE0-D3(BJ)": 6.09, "r²SCAN-D4": 6.13, "B2GP-PLYP-D3(BJ)": 6.14, "CCSD(T)": 6.24}, {"member": "HfCpMe (X = Me)", "note": "In ωB97M-V, HfCpMe is a mixture of spins (⟨S²⟩ is 0.41, against 0.00 for a pure singlet), and no energy is corrected for that.", "ωB97M-V": 6.09, "PBE0-D3(BJ)": 5.91, "r²SCAN-D4": 5.92, "B2GP-PLYP-D3(BJ)": 5.97, "CCSD(T)": 6.1}, {"member": "HfCpF (X = F)", "note": "In ωB97M-V, HfCpF is a mixture of spins (⟨S²⟩ is 0.41, against 0.00 for a pure singlet), and no energy is corrected for that.", "ωB97M-V": 6.53, "PBE0-D3(BJ)": 6.4, "r²SCAN-D4": 6.41, "B2GP-PLYP-D3(BJ)": 6.44, "CCSD(T)": 6.53}, {"member": "HfCpCl (X = Cl)", "note": "The methods disagree on the spin of HfCpCl: the triplet is lower in r²SCAN-D4, by up to 0.03 eV. The relaxed HfCpCl is taken as the singlet in every method. In ωB97M-V, HfCpCl is a mixture of spins (⟨S²⟩ is 0.45, against 0.00 for a pure singlet), and no energy is corrected for that.", "ωB97M-V": 6.56, "PBE0-D3(BJ)": 6.43, "r²SCAN-D4": 6.44, "B2GP-PLYP-D3(BJ)": 6.46, "CCSD(T)": 6.56}, {"member": "HfCpBr (X = Br)", "note": "The methods disagree on the spin of HfCpBr: the triplet is lower in r²SCAN-D4, by up to 0.04 eV. The relaxed HfCpBr is taken as the singlet in every method. In ωB97M-V, HfCpBr is a mixture of spins (⟨S²⟩ is 0.48, against 0.00 for a pure singlet), and no energy is corrected for that.", "ωB97M-V": 6.53, "PBE0-D3(BJ)": 6.39, "r²SCAN-D4": 6.4, "B2GP-PLYP-D3(BJ)": 6.41, "CCSD(T)": 6.52}, {"member": "HfCp(NH2) (X = NH2, amido)", "note": "In ωB97M-V, HfCp(NH2) is a mixture of spins (⟨S²⟩ is 0.29, against 0.00 for a pure singlet), and no energy is corrected for that.", "ωB97M-V": 6.01, "PBE0-D3(BJ)": 5.84, "r²SCAN-D4": 5.84, "B2GP-PLYP-D3(BJ)": 5.89, "CCSD(T)": 6.02}, {"member": "HfCp(NMe2) (X = NMe2, dimethylamido)", "note": "HfCp(NMe2)⁺ has 1 new Hf–C contact at a bonding distance (2.59 Å) and 1 new Hf–H contact at a bonding distance (2.31 Å). So this value isn't comparable with an intact ion's. In ωB97M-V, HfCp(NMe2) is a mixture of spins (⟨S²⟩ is 0.33, against 0.00 for a pure singlet), and no energy is corrected for that.", "ωB97M-V": 5.54, "PBE0-D3(BJ)": 5.34, "r²SCAN-D4": 5.33, "B2GP-PLYP-D3(BJ)": 5.36, "CCSD(T)": 5.51}, {"member": "HfCp(OH) (X = OH, hydroxo)", "note": "In ωB97M-V, HfCp(OH) is a mixture of spins (⟨S²⟩ is 0.31, against 0.00 for a pure singlet), and no energy is corrected for that.", "ωB97M-V": 6.1, "PBE0-D3(BJ)": 5.94, "r²SCAN-D4": 5.94, "B2GP-PLYP-D3(BJ)": 5.99, "CCSD(T)": 6.11}, {"member": "HfCp(OMe) (X = OMe, methoxo)", "note": "In ωB97M-V, HfCp(OMe) is a mixture of spins (⟨S²⟩ is 0.26, against 0.00 for a pure singlet), and no energy is corrected for that.", "ωB97M-V": 5.97, "PBE0-D3(BJ)": 5.78, "r²SCAN-D4": 5.77, "B2GP-PLYP-D3(BJ)": 5.82, "CCSD(T)": 5.95}], "agreement": {"margin": 0.05, "all methods": {"on_each_member's_sign": {"agree": 10, "disagree": 0}, "on_each_pair's_order": {"agree": 39, "disagree": 1, "too_close_to_tell": 5}}, "PBE0-D3(BJ) against ωB97M-V": {"on_each_member's_sign": {"agree": 10, "disagree": 0}, "on_each_pair's_order": {"agree": 39, "disagree": 0, "too_close_to_tell": 6}, "mean_difference": -0.136, "mean_absolute_difference_as_percent_of_the_mean_size": 2.5, "mean_absolute_difference_in_changes_between_members_as_percent_of_their_mean_size": 14.8}, "r²SCAN-D4 against ωB97M-V": {"on_each_member's_sign": {"agree": 10, "disagree": 0}, "on_each_pair's_order": {"agree": 39, "disagree": 1, "too_close_to_tell": 5}, "mean_difference": -0.122, "mean_absolute_difference_as_percent_of_the_mean_size": 2.5, "mean_absolute_difference_in_changes_between_members_as_percent_of_their_mean_size": 19.9}, "B2GP-PLYP-D3(BJ) against ωB97M-V": {"on_each_member's_sign": {"agree": 10, "disagree": 0}, "on_each_pair's_order": {"agree": 40, "disagree": 0, "too_close_to_tell": 5}, "mean_difference": -0.102, "mean_absolute_difference_as_percent_of_the_mean_size": 1.9, "mean_absolute_difference_in_changes_between_members_as_percent_of_their_mean_size": 12.5}, "CCSD(T) against ωB97M-V": {"on_each_member's_sign": {"agree": 9, "disagree": 0}, "on_each_pair's_order": {"agree": 31, "disagree": 0, "too_close_to_tell": 5}, "mean_difference": -0.00222, "mean_absolute_difference_as_percent_of_the_mean_size": 0.2, "mean_absolute_difference_in_changes_between_members_as_percent_of_their_mean_size": 4.3}}}, {"quantity": "the adiabatic electron affinity, in eV", "methods_and_checks": ["Single points in PySCF, in a triple-zeta basis with diffuse functions (quadruple zeta for CCSD(T)), on ωB97X-D3(BJ) structures, with a shared spin–orbit shift and, unless the value is vertical, zero-point energy. A member may never have been made. Each ion has the lowest form that any start reached. Other isomers weren't searched for, and may lie lower. The check that follows covers only the members that are marked as within it. On 36 measured adiabatic electron affinities of transition metals' compounds (mostly oxides and carbonyls, with only two halides), ωB97M-V is off by a mean of 0.20 eV (9.8%), which passes the limit of 12% that was set beforehand, as do its trends."], "members": [{"member": "HfCp2 (X = Cp)", "note": "HfCp2⁻ holds its electron so weakly that more diffuse functions might bind it markedly more. The singlet of HfCp2 lies too close to its triplet to be sure of its spin.", "ωB97M-V": 0.09, "PBE0-D3(BJ)": 0.3, "r²SCAN-D4": 0.37, "B2GP-PLYP-D3(BJ)": 0.19}, {"member": "HfCpH (X = H)", "note": "The methods disagree on the spin of HfCpH: the triplet is lower in r²SCAN-D4, by up to 0.05 eV. The relaxed HfCpH is taken as the singlet in every method. In ωB97M-V, HfCpH is a mixture of spins (⟨S²⟩ is 0.52, against 0.00 for a pure singlet), and no energy is corrected for that. Its own record has more doubts.", "ωB97M-V": 0.3, "PBE0-D3(BJ)": 0.36, "r²SCAN-D4": 0.44, "B2GP-PLYP-D3(BJ)": 0.31, "CCSD(T)": 0.51}, {"member": "HfCpMe (X = Me)", "note": "In ωB97M-V, HfCpMe is a mixture of spins (⟨S²⟩ is 0.41, against 0.00 for a pure singlet), and no energy is corrected for that. In the reference determinant of B2GP-PLYP-D3(BJ), HfCpMe⁻ is a mixture of spins (⟨S²⟩ is 0.98, against 0.75 for a pure doublet), which makes B2GP-PLYP-D3(BJ) less sure.", "ωB97M-V": 0.34, "PBE0-D3(BJ)": 0.4, "r²SCAN-D4": 0.46, "B2GP-PLYP-D3(BJ)": 0.42, "CCSD(T)": 0.57}, {"member": "HfCpF (X = F)", "note": "In ωB97M-V, HfCpF is a mixture of spins (⟨S²⟩ is 0.41, against 0.00 for a pure singlet), and no energy is corrected for that.", "ωB97M-V": 0.53, "PBE0-D3(BJ)": 0.55, "r²SCAN-D4": 0.53, "B2GP-PLYP-D3(BJ)": 0.62, "CCSD(T)": 0.71}, {"member": "HfCpCl (X = Cl)", "note": "The methods disagree on the spin of HfCpCl: the triplet is lower in r²SCAN-D4, by up to 0.03 eV. The relaxed HfCpCl is taken as the singlet in every method. In ωB97M-V, HfCpCl is a mixture of spins (⟨S²⟩ is 0.45, against 0.00 for a pure singlet), and no energy is corrected for that.", "ωB97M-V": 0.61, "PBE0-D3(BJ)": 0.62, "r²SCAN-D4": 0.69, "B2GP-PLYP-D3(BJ)": 0.72, "CCSD(T)": 0.8}, {"member": "HfCpBr (X = Br)", "note": "The methods disagree on the spin of HfCpBr: the triplet is lower in r²SCAN-D4, by up to 0.04 eV. The relaxed HfCpBr is taken as the singlet in every method. In ωB97M-V, HfCpBr is a mixture of spins (⟨S²⟩ is 0.48, against 0.00 for a pure singlet), and no energy is corrected for that.", "ωB97M-V": 0.66, "PBE0-D3(BJ)": 0.67, "r²SCAN-D4": 0.72, "B2GP-PLYP-D3(BJ)": 0.76, "CCSD(T)": 0.84}, {"member": "HfCp(NH2) (X = NH2, amido)", "note": "In ωB97M-V, HfCp(NH2) is a mixture of spins (⟨S²⟩ is 0.29, against 0.00 for a pure singlet), and no energy is corrected for that. In the reference determinant of B2GP-PLYP-D3(BJ), HfCp(NH2)⁻ is a mixture of spins (⟨S²⟩ is 1.03, against 0.75 for a pure doublet), which makes B2GP-PLYP-D3(BJ) less sure.", "ωB97M-V": 0.21, "PBE0-D3(BJ)": 0.3, "r²SCAN-D4": 0.35, "B2GP-PLYP-D3(BJ)": 0.27, "CCSD(T)": 0.42}, {"member": "HfCp(NMe2) (X = NMe2, dimethylamido)", "note": "In ωB97M-V, HfCp(NMe2) is a mixture of spins (⟨S²⟩ is 0.33, against 0.00 for a pure singlet), and no energy is corrected for that. In the reference determinant of B2GP-PLYP-D3(BJ), HfCp(NMe2)⁻ is a mixture of spins (⟨S²⟩ is 0.97, against 0.75 for a pure doublet), which makes B2GP-PLYP-D3(BJ) less sure.", "ωB97M-V": 0.27, "PBE0-D3(BJ)": 0.33, "r²SCAN-D4": 0.39, "B2GP-PLYP-D3(BJ)": 0.33}, {"member": "HfCp(OH) (X = OH, hydroxo)", "note": "In ωB97M-V, HfCp(OH) is a mixture of spins (⟨S²⟩ is 0.31, against 0.00 for a pure singlet), and no energy is corrected for that. In the reference determinant of B2GP-PLYP-D3(BJ), HfCp(OH)⁻ is a mixture of spins (⟨S²⟩ is 1.05, against 0.75 for a pure doublet), which makes B2GP-PLYP-D3(BJ) less sure.", "ωB97M-V": 0.19, "PBE0-D3(BJ)": 0.27, "r²SCAN-D4": 0.31, "B2GP-PLYP-D3(BJ)": 0.24, "CCSD(T)": 0.38}, {"member": "HfCp(OMe) (X = OMe, methoxo)", "note": "In ωB97M-V, HfCp(OMe) is a mixture of spins (⟨S²⟩ is 0.26, against 0.00 for a pure singlet), and no energy is corrected for that. In the reference determinant of B2GP-PLYP-D3(BJ), HfCp(OMe)⁻ is a mixture of spins (⟨S²⟩ is 0.94, against 0.75 for a pure doublet), which makes B2GP-PLYP-D3(BJ) less sure.", "ωB97M-V": 0.2, "PBE0-D3(BJ)": 0.29, "r²SCAN-D4": 0.34, "B2GP-PLYP-D3(BJ)": 0.28, "CCSD(T)": 0.37}], "agreement": {"margin": 0.05, "all methods": {"on_each_member's_sign": {"agree": 10, "disagree": 0}, "on_each_pair's_order": {"agree": 31, "disagree": 1, "too_close_to_tell": 13}}, "PBE0-D3(BJ) against ωB97M-V": {"on_each_member's_sign": {"agree": 10, "disagree": 0}, "on_each_pair's_order": {"agree": 33, "disagree": 0, "too_close_to_tell": 12}, "mean_difference": 0.069, "mean_absolute_difference_as_percent_of_the_mean_size": 20.3, "mean_absolute_difference_in_changes_between_members_as_percent_of_their_mean_size": 27.3}, "r²SCAN-D4 against ωB97M-V": {"on_each_member's_sign": {"agree": 10, "disagree": 0}, "on_each_pair's_order": {"agree": 33, "disagree": 1, "too_close_to_tell": 11}, "mean_difference": 0.12, "mean_absolute_difference_as_percent_of_the_mean_size": 35.3, "mean_absolute_difference_in_changes_between_members_as_percent_of_their_mean_size": 33.9}, "B2GP-PLYP-D3(BJ) against ωB97M-V": {"on_each_member's_sign": {"agree": 10, "disagree": 0}, "on_each_pair's_order": {"agree": 35, "disagree": 0, "too_close_to_tell": 10}, "mean_difference": 0.074, "mean_absolute_difference_as_percent_of_the_mean_size": 21.8, "mean_absolute_difference_in_changes_between_members_as_percent_of_their_mean_size": 15.2}, "CCSD(T) against ωB97M-V": {"on_each_member's_sign": {"agree": 8, "disagree": 0}, "on_each_pair's_order": {"agree": 23, "disagree": 0, "too_close_to_tell": 5}, "mean_difference": 0.195, "mean_absolute_difference_as_percent_of_the_mean_size": 51.3, "mean_absolute_difference_in_changes_between_members_as_percent_of_their_mean_size": 10.4}}}, {"quantity": "the peak of the total cross section for ionisation by electrons, in Å²", "methods_and_checks": ["The binary-encounter-Bethe (BEB) model, on PySCF's Hartree–Fock orbitals with its threshold moved to DFT's ionisation energy, or on G₀W₀'s levels from ωB97X-D3(BJ). Both have core potentials beyond Ne. On 1 measured peak cross section of a transition metal's compound, BEB on Hartree–Fock's levels is off by 0.30 Å² (2.0%), but that is too few to judge."], "members": [{"member": "HfCp2 (X = Cp)", "note": "The singlet of HfCp2 lies too close to its triplet to be sure of its spin.", "BEB on Hartree–Fock's levels": 27.5, "BEB on G₀W₀'s levels": 31.4}, {"member": "HfCpH (X = H)", "note": "The methods disagree on the spin of HfCpH: the triplet is lower in r²SCAN-D4, by up to 0.05 eV. The relaxed HfCpH is taken as the singlet in every method. In ωB97M-V, HfCpH is a mixture of spins (⟨S²⟩ is 0.52, against 0.00 for a pure singlet), and no energy is corrected for that. Its own record has more doubts.", "BEB on Hartree–Fock's levels": 16.8, "BEB on G₀W₀'s levels": 18.6}, {"member": "HfCpMe (X = Me)", "note": "In ωB97M-V, HfCpMe is a mixture of spins (⟨S²⟩ is 0.41, against 0.00 for a pure singlet), and no energy is corrected for that.", "BEB on Hartree–Fock's levels": 19.7, "BEB on G₀W₀'s levels": 22.0}, {"member": "HfCpF (X = F)", "note": "In ωB97M-V, HfCpF is a mixture of spins (⟨S²⟩ is 0.41, against 0.00 for a pure singlet), and no energy is corrected for that.", "BEB on Hartree–Fock's levels": 16.1, "BEB on G₀W₀'s levels": 18.2}, {"member": "HfCpCl (X = Cl)", "note": "The methods disagree on the spin of HfCpCl: the triplet is lower in r²SCAN-D4, by up to 0.03 eV. The relaxed HfCpCl is taken as the singlet in every method. In ωB97M-V, HfCpCl is a mixture of spins (⟨S²⟩ is 0.45, against 0.00 for a pure singlet), and no energy is corrected for that.", "BEB on Hartree–Fock's levels": 18.9, "BEB on G₀W₀'s levels": 21.1}, {"member": "HfCpBr (X = Br)", "note": "The methods disagree on the spin of HfCpBr: the triplet is lower in r²SCAN-D4, by up to 0.04 eV. The relaxed HfCpBr is taken as the singlet in every method. In ωB97M-V, HfCpBr is a mixture of spins (⟨S²⟩ is 0.48, against 0.00 for a pure singlet), and no energy is corrected for that.", "BEB on Hartree–Fock's levels": 19.8, "BEB on G₀W₀'s levels": 22.0}, {"member": "HfCp(NH2) (X = NH2, amido)", "note": "In ωB97M-V, HfCp(NH2) is a mixture of spins (⟨S²⟩ is 0.29, against 0.00 for a pure singlet), and no energy is corrected for that.", "BEB on Hartree–Fock's levels": 19.2, "BEB on G₀W₀'s levels": 21.5}, {"member": "HfCp(NMe2) (X = NMe2, dimethylamido)", "note": "In ωB97M-V, HfCp(NMe2) is a mixture of spins (⟨S²⟩ is 0.33, against 0.00 for a pure singlet), and no energy is corrected for that.", "BEB on Hartree–Fock's levels": 24.5, "BEB on G₀W₀'s levels": 27.6}, {"member": "HfCp(OH) (X = OH, hydroxo)", "note": "In ωB97M-V, HfCp(OH) is a mixture of spins (⟨S²⟩ is 0.31, against 0.00 for a pure singlet), and no energy is corrected for that.", "BEB on Hartree–Fock's levels": 18.0, "BEB on G₀W₀'s levels": 20.3}, {"member": "HfCp(OMe) (X = OMe, methoxo)", "note": "In ωB97M-V, HfCp(OMe) is a mixture of spins (⟨S²⟩ is 0.26, against 0.00 for a pure singlet), and no energy is corrected for that.", "BEB on Hartree–Fock's levels": 20.6, "BEB on G₀W₀'s levels": 23.2}], "agreement": {"BEB on G₀W₀'s levels against BEB on Hartree–Fock's levels": {"on_each_member's_sign": {"agree": 10, "disagree": 0}, "on_each_pair's_order": {"agree": 44, "disagree": 0, "too_close_to_tell": 1}, "mean_difference": 2.48, "mean_absolute_difference_as_percent_of_the_mean_size": 12.3, "mean_absolute_difference_in_changes_between_members_as_percent_of_their_mean_size": 16.3}}}, {"quantity": "the mean static electronic polarisability, in Å³", "methods_and_checks": ["ωB97M-V without its VV10 term, in PySCF, with all electrons in x2c-TZVPPall and diffuse functions. The polarisability is the electronic part alone, from the dipole in small static fields. The check that follows covers only the members that are marked as within it. On 16 measured polarisabilities (of hydrides, halides, three metallocenes and OsO4), ωB97M-V is off by a mean of 0.31 Å³ (3.6%), which passes the limit of 6% that was set beforehand, as do its trends."], "members": [{"member": "HfCp2 (X = Cp)", "note": "The singlet of HfCp2 lies too close to its triplet to be sure of its spin.", "ωB97M-V": 23.3}, {"member": "HfCpH (X = H)", "note": "The methods disagree on the spin of HfCpH: the triplet is lower in r²SCAN-D4, by up to 0.05 eV. The relaxed HfCpH is taken as the singlet in every method. In ωB97M-V, HfCpH is a mixture of spins (⟨S²⟩ is 0.52, against 0.00 for a pure singlet), and no energy is corrected for that. Its own record has more doubts.", "ωB97M-V": 16.9}, {"member": "HfCpMe (X = Me)", "note": "In ωB97M-V, HfCpMe is a mixture of spins (⟨S²⟩ is 0.41, against 0.00 for a pure singlet), and no energy is corrected for that.", "ωB97M-V": 18.7}, {"member": "HfCpF (X = F)", "note": "In ωB97M-V, HfCpF is a mixture of spins (⟨S²⟩ is 0.41, against 0.00 for a pure singlet), and no energy is corrected for that.", "ωB97M-V": 16.1}, {"member": "HfCpCl (X = Cl)", "note": "The methods disagree on the spin of HfCpCl: the triplet is lower in r²SCAN-D4, by up to 0.03 eV. The relaxed HfCpCl is taken as the singlet in every method. In ωB97M-V, HfCpCl is a mixture of spins (⟨S²⟩ is 0.45, against 0.00 for a pure singlet), and no energy is corrected for that.", "ωB97M-V": 17.6}, {"member": "HfCpBr (X = Br)", "note": "The methods disagree on the spin of HfCpBr: the triplet is lower in r²SCAN-D4, by up to 0.04 eV. The relaxed HfCpBr is taken as the singlet in every method. In ωB97M-V, HfCpBr is a mixture of spins (⟨S²⟩ is 0.48, against 0.00 for a pure singlet), and no energy is corrected for that.", "ωB97M-V": 18.6}, {"member": "HfCp(NH2) (X = NH2, amido)", "note": "In ωB97M-V, HfCp(NH2) is a mixture of spins (⟨S²⟩ is 0.29, against 0.00 for a pure singlet), and no energy is corrected for that.", "ωB97M-V": 18.3}, {"member": "HfCp(NMe2) (X = NMe2, dimethylamido)", "note": "In ωB97M-V, HfCp(NMe2) is a mixture of spins (⟨S²⟩ is 0.33, against 0.00 for a pure singlet), and no energy is corrected for that.", "ωB97M-V": 22.1}, {"member": "HfCp(OH) (X = OH, hydroxo)", "note": "In ωB97M-V, HfCp(OH) is a mixture of spins (⟨S²⟩ is 0.31, against 0.00 for a pure singlet), and no energy is corrected for that.", "ωB97M-V": 17.3}, {"member": "HfCp(OMe) (X = OMe, methoxo)", "note": "In ωB97M-V, HfCp(OMe) is a mixture of spins (⟨S²⟩ is 0.26, against 0.00 for a pure singlet), and no energy is corrected for that.", "ωB97M-V": 19.6}]}]}